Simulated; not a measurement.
{"formula": "Ca4Si2O7F2", "space_group": "P2_1/c", "property": "point defect", "of": {"defect": "Mn on Ca's site", "site": ["Ca", "4e", 0.0296, 0.0847, 0.3159]}, "method": {"name": "HSE06 supercell at one k-point, with the atoms held where r²SCAN left them after a search in PBEsol, and corrected for its size", "program": "VASP 6.6.1, with our DFT code for the band gap and the permittivities, and pydefect 0.10.1 for the correction", "known_error": "Twelve levels of V to Ni in five semiconductors, none an oxide or halide, lay 0.2 eV too near the valence band on average and up to 0.75."}, "notes": ["Charges from +3 to −3 were calculated, in a supercell of 120 atoms whose images lie 11.0 Å apart. There, at one mean-value k-point, away from Γ, VASP relaxed 45 defect structures with PBEsol, and then, with r²SCAN, the best at each charge that the defect held. A relaxation stops, often at its first step in the second functional, once it is predicted to gain under 4 meV more in the first or 8 meV in the second, and that gain is counted. One that runs out of steps may have up to 50 meV left. The size correction (after Kumagai and Oba) uses a static permittivity of 7.8 to 9.0 by axis. Of two sites it is on the one that is lowest at a charge of +3, by 2.05 eV in PBEsol. Its other charges were started only there, and on another site its levels may differ. Of the four sites that Ca has, only three were calculated.", "Only the nearest neighbours are listed, so longer bonds may be left out.", "The remaining notes are on the crystal's structure and ground state.", "The gap in r²SCAN is typically 20 to 30% too narrow, by our tests."], "caution": "Some of these results are doubtful; see the notes after them.", "values": {"host_band_gap_eV": 6.45, "stable_charges": [2, 1, 0], "further_charges_may_be_stable": true, "transition_levels": [{"charges": "+2/+1", "above_valence_band_eV": 0.45, "below_conduction_band_eV": 6.0}, {"charges": "+1/0", "above_valence_band_eV": 2.04, "below_conduction_band_eV": 4.42}]}, "structure": {"cell": {"a": 7.524, "b": 10.527, "c": 10.88, "beta": 109.5}, "sites": [["Ca", "4e", 0.0296, 0.0847, 0.3159], ["Ca", "4e", 0.1639, 0.6326, 0.586], ["Ca", "4e", 0.3298, 0.1351, 0.9239], ["Ca", "4e", 0.4703, 0.5964, 0.2007], ["Si", "4e", 0.227, 0.194, 0.6326], ["Si", "4e", 0.3477, 0.6918, 0.8778], ["O", "4e", 0.0887, 0.2358, 0.4904], ["O", "4e", 0.2184, 0.0467, 0.67], ["O", "4e", 0.2291, 0.2187, 0.2559], ["O", "4e", 0.2209, 0.7195, 0.2599], ["O", "4e", 0.3024, 0.5447, 0.8374], ["O", "4e", 0.3612, 0.7324, 0.0242], ["O", "4e", 0.4363, 0.2292, 0.6209], ["F", "4e", 0.0748, -0.0005, 0.8968], ["F", "4e", 0.4274, 0.505, 0.6003]], "relaxed_in": "r²SCAN", "starting_structure": "a measured one from the Crystallography Open Database"}, "ground_state": {"method": "r²SCAN", "program": "our DFT code", "energy_above_hull_meV_per_atom": 0, "magnetic_order": "none"}, "notes_on_the_results": {"notes": ["VASP then ran HSE06 on six of the defect's structures and on the perfect cell, with the atoms held. Those are the states that were stable in r²SCAN or might become so, with any other spin that lay lowest in PBEsol but that neither of the two could hold, and the hybrid hasn't tested any other charge. The valence-band top is the perfect cell's highest level, moved by r²SCAN's step from its k-point to the true top, and the gap of 6.5 eV is HSE06's by our DFT code.", "As the Fermi level rises through the gap, the defect's charge goes from +2 to +1, then 0. (+2/+1) lies 0.45 eV above the valence-band top and 6.00 eV below the conduction-band bottom. (+1/0) lies 2.04 eV above the valence-band top and 4.42 eV below the conduction-band bottom. No negative state was found to be stable in the gap (though the crossing (0/−1) lies only 0.42 eV inside the conduction band).", "Counting from the valence-band top, the study from r²SCAN's energies, in the same gap, has (+2/+1) at 1.11 eV; (+1/0) at 2.42 eV.", "At a charge of +2, with three unpaired electrons and 95% of the atoms' spin on one Mn, it has 5 O at 1.89 to 1.97 Å and 1 F at 2.00 Å, where Ca had 5 O at 2.28 to 2.41 Å and 1 F at 2.36 Å, and 2 O atoms have moved 0.8 to 1.0 Å towards the defect's site. At a charge of +1, with four unpaired electrons and 98% of the atoms' spin on one Mn, it has 5 O at 1.95 to 2.53 Å and 1 F at 2.26 Å, where Ca had 5 O at 2.28 to 2.41 Å and 1 F at 2.36 Å, and 2 O atoms have moved 0.8 Å towards the defect's site. At a charge of 0, with five unpaired electrons and 97% of the atoms' spin on one Mn, it has 5 O at 2.14 to 2.34 Å and 1 F at 2.32 Å, where Ca had 5 O at 2.28 to 2.41 Å and 1 F at 2.36 Å.", "At a charge of +3 the run of a structure that isn't among the stable ones in r²SCAN didn't finish soundly, and is left out.", "At a charge of +3 at least one starting structure didn't settle, or rearranged the whole cell, and is left out. It didn't settle on every site, so a lower one may have been missed. Where Mn has a partly filled d or f shell, its levels are less sure, since its structures and spins come from semilocal functionals, and a hybrid too can misplace such a shell.", "In the study in r²SCAN, the last hole at a charge of +2 is bound hardly more deeply, if at all, than one that traps itself in the perfect crystal, which gains 1.17 eV with its self-interaction avoided. So it may belong or pass to the host, and that charge may not be stable. HSE06 often makes so wide a gap too narrow, by a few tenths of an eV or, in the widest, by over 2 eV, so levels may lie further from one edge or both than is given, and one just inside the true gap may be missed."]}, "run_times": {"this_property": ["Our DFT code, r²SCAN single point (60 atoms, 20 k-points): 13 s on 16 vCPUs (AMD EPYC).", "Our DFT code, HSE06 single point with band energies (60 atoms, 6 k-points, bands at 1 k-point): 3.2 min on 32 vCPUs (AMD EPYC).", "Our DFT code, r²SCAN single point with band energies (60 atoms, 24 k-points, bands at 4 k-points): 23 s on 16 vCPUs (AMD EPYC).", "Our DFT code, r²SCAN DFPT Γ-point phonons, permittivity and Born charges with their ground state (60 atoms, 20 k-points, further k-points of its own for the field's response): 6.3 min on 16 vCPUs (AMD EPYC).", "pydefect, finite-size charge corrections, 51 runs: 2 to 4 s each on 4 vCPUs, summing to 2.4 min.", "Its runs, timed or not, include those on the perfect crystal, and the semilocal search for the defect's structures."]}}